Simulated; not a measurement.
{"series": "Guests put into the same voids of amorphous Zr₆₁Ni₃₉, in which only the guest changes", "guest": "Sb", "host": "amorphous Zr₆₁Ni₃₉", "what": "One extra Sb atom, put in turn into each cell's roomiest void and the roomiest that lies 4.5 Å or more from that, and the lowest way that was found out of the place in which it comes to rest. That can be the site of a host atom, which it has pushed away. These are single hops, often uphill or with neighbours moving too, and not a path across the film.", "method": "Plane-wave PAW DFT in our DFT code, in neutral cells at the host's own lattice, with a Gaussian smearing of 0.1 eV and no vibrational terms. r²SCAN relaxed the atoms to about 0.025 eV/Å, and ran climbing-image elastic bands to 0.06, at the one k-point (¼, ¼, ¼) and without the program's default test that a top has only one unstable direction. Its energies are single points with a search for lower electronic states, on a shifted 2×2×2 mesh, with a smooth cutoff centred on 510 eV, and are extrapolated to no smearing. PBEsol and RPBE have the same structures, scaled to the host's volume in that functional, with no relaxation or search of their own, so a very low barrier can come out negative. They start from r²SCAN's state, or for a foreign guest from V to Ni afresh, with a moment on it.", "search": "The learned potential PET-MAD-S 1.6 let the guest fall, up to six times, to any lower state that it found within 2 Å or behind a barrier under 0.3 eV. It then pulled it in up to 16 directions until it rested in a well 2 Å or more away, and relaxed up to six of those paths. r²SCAN ran up to four of the lowest. From r²SCAN's start, the learned potential PET-MAD then made bands to up to 32 points around the guest, and r²SCAN ran up to three of the lowest. Where r²SCAN met a lower start, both searches proposed again from there, for up to six rounds in all. r²SCAN's lowest band from the last start that moves the guest 1.8 Å or more is given, with any that ends in a well preferred.", "definitions": "The solution energy is the cell's with the guest, less the host's and that of an atom of the guest's element. Where the host relaxed to a lower state once the guest was taken out, that state is the reference (host_settled_by_eV). The barrier is the path's top over its start, and the top over the element is the sum of those two. Any settling of the glass along the path counts in its top and end. An element's reference is its crystal, relaxed in each functional: rhombohedral Sb. A rate is (kT/h) exp(−barrier/kT), with that prefactor assumed, for a guest that is already at the start. It ignores the hop back, and so is no rate of diffusion. Neighbours lie within 0.45 Å of the sum of the two covalent radii. Charges and volumes are Bader's, and are null where the program warned of unstable basins at or beside the guest, and for Be, whose charges proved erratic. Moments are Hirshfeld's, and in a host that is otherwise no magnet a small one on the cell alone may be an artefact. atoms_near lists those within 3.6 Å of the guest, by their x, y and z from it in Å. band is at the one k-point, and gives each image's distance of the guest from its start in Å, and its energy in eV. Of the other bands, an unfinished one was usually stopped as too high, so its top is no saddle, and one to no well ends under 0.05 eV below its top. band's_warnings are the program's own codes. estimated_change_at_a_relaxed_volume_eV comes from the pressures and the bulk modulus, and isn't included in any value.", "lab_check": "This missed its check. In 16 scored cases in glasses of metals alone, the main method's mean barrier was on average 48% from the measured activation energy of diffusion (Hahn et al., 1987; Dörner and Mehrer, 1991; Sharma et al., 1994; Faupel et al., 2003; Rigoni et al., 2024), and too low in all, where our mark was 20%. So these single hops' barriers and rates shouldn't be taken for those of long-range diffusion. Changes between guests in one glass were off by a mean of 0.18 eV, or 65% of their measured size, and 8 of the 8 over 0.3 eV had the right sign. Ag's mean barrier in CuZr was 32% over a doubtful measurement that we had set aside beforehand. No solution energy was checked.", "known_errors": "Sites differ, so in nitrides and carbides a case's mean solution energy has a standard error of about 0.24 eV (34% of its typical size), and its mean barrier one of 0.23 eV (18%). In other hosts those are 0.16 eV (26%) and 0.18 eV (16%). A missed path leaves a barrier too high, and a missed site leaves a solution energy too high and usually its barrier too low. A settling of the glass that no run exposed counts as binding, and leaves a solution energy too low. The later rounds of the search lowered the first round's top by over 0.1 eV in 161 of 791 voids. In 5% of hops the motion across the top is chiefly the host's, so the barrier of the guest's own step may differ. In 15 cases, a search twice as hard from another seed moved 90 solution energies by a mean of 0.24 eV (31% of their mean size): 22 down and 14 up by over 0.1 eV, and at worst by 2.0. It moved 88 barriers by a mean of 0.29 eV (22% of their mean size): 22 down and 24 up by over 0.1 eV, and at worst by 2.5. It moved those 15 cases' mean barriers by a mean of 0.16 eV (12% of their mean size). Going from the one k-point to the mesh moved 1309 barriers of voids and vacancies by a mean of 0.05 eV (5% of their mean size), and a 3×3×3 mesh then moved 16 voids' barriers by a mean of 0.02 eV (1% of their mean size). VASP's r²SCAN, on the same structures, differed from 23 barriers by a mean of 0.005 eV (0.5% of their mean size). The test of a top's order left 13 voids' barriers unchanged, 12 of them in metallic glasses. Three more, in trial cells of nitrides, gave no comparison, as the repeat found a lower start. No larger cell was tried.", "the_host": {"cells": "3 periodic cells with no surface, chosen from four or five for a low energy and no strong Bragg peak, though so small a cell can be partly ordered or demixed. Learned potentials quenched them from the melt (NEP89, under 1 GPa, at about 1 and 2 K/ps). The learned PET-MAD-S 1.6 annealed each briefly and kept whichever of 530 or more local disturbances, swaps of unlike atoms among them, lowered it, and r²SCAN relaxed it to about zero stress. Such a glass can still settle further, and a deposited film can be more porous, less pure or crystalline.", "atoms_in_a_cell": {"Ni": 39, "Zr": 61}, "in_r²SCAN_without_spin": {"density_g_cm3": 7.21, "one_cell's_rough_bulk_modulus_GPa": 120, "states_at_the_Fermi_level_per_eV_and_atom": 0.94}}, "over_the_voids": {"solution_energy_eV": {"count": 6, "mean": {"r²SCAN": -1.2, "PBEsol": -1.17}, "r²SCAN's_range": [-1.8, -0.76], "r²SCAN's_standard_error": 0.15, "methods'_agreement_beyond_0.05_eV": {"on_each_member's_sign": {"agree": 6, "disagree": 0}, "on_each_pair's_order": {"agree": 13, "disagree": 0, "too_close_to_tell": 2}}}, "barrier_eV": {"count": 6, "mean": {"r²SCAN": 1.26, "PBEsol": 1.27, "RPBE": 1.15}, "r²SCAN's_range": [0.41, 1.76], "r²SCAN's_standard_error": 0.23, "methods'_agreement_beyond_0.05_eV": {"on_each_member's_sign": {"agree": 6, "disagree": 0}, "on_each_pair's_order": {"agree": 13, "disagree": 0, "too_close_to_tell": 2}}}, "top_over_the_element_eV": {"count": 6, "mean": {"r²SCAN": 0.06, "PBEsol": 0.1, "RPBE": 0.17}, "r²SCAN's_range": [-0.57, 1.0], "r²SCAN's_standard_error": 0.25, "methods'_agreement_beyond_0.05_eV": {"on_each_member's_sign": {"agree": 5, "disagree": 0, "too_close_to_tell": 1}, "on_each_pair's_order": {"agree": 14, "disagree": 1}}}}, "voids": [{"cell": 1, "took_the_site_of_a_host_atom": "Ni", "solution_energy_eV": {"r²SCAN": -1.12, "PBEsol": -1.11, "RPBE": -0.91}, "barrier_eV": {"r²SCAN": 1.73, "PBEsol": 1.68, "RPBE": 1.61}, "top_over_the_element_eV": {"r²SCAN": 0.61, "PBEsol": 0.56, "RPBE": 0.69}, "end_over_start_eV": {"r²SCAN": 0.82, "PBEsol": 0.86, "RPBE": 0.84}, "log10_of_the_hop's_rate_per_s": {"100 °C": {"r²SCAN": -10.5, "PBEsol": -9.7, "RPBE": -8.8, "spread": 1.7}, "400 °C": {"r²SCAN": 0.2, "PBEsol": 0.6, "RPBE": 1.1, "spread": 0.9}}, "in_r²SCAN": {"start's_distance_from_the_void_Å": 1.9, "at_the_start": {"neighbours": {"Ni": {"count": 1, "shortest_Å": 2.56, "mean_Å": 2.56}, "Zr": {"count": 8, "shortest_Å": 2.81, "mean_Å": 2.97}}, "charge_e": null, "moment_μB": 0.0, "atoms_near": "Ni 0.32 1.64 1.94; Zr -0.21 1.00 -2.62; Zr 2.55 0.25 1.30; Zr -0.22 -2.85 0.61; Zr -2.51 -0.90 -1.21; Zr -1.12 -0.49 2.74; Zr -1.99 2.05 0.94; Zr 2.00 -1.71 -1.47; Zr 1.42 2.83 -0.26"}, "host_atoms_displaced_over_1_Å_at_the_start": {"Ni": 1}, "rise_in_the_cell's_pressure_on_insertion_GPa": 1.54, "estimated_change_at_a_relaxed_volume_eV": {"solution_energy": -0.11, "barrier": 0.01}, "at_the_top": {"neighbours": {"Ni": {"count": 3, "shortest_Å": 2.55, "mean_Å": 2.74}, "Zr": {"count": 7, "shortest_Å": 2.76, "mean_Å": 2.99}}, "charge_e": null, "moment_μB": 0.0, "atoms_near": "Ni -1.72 1.73 0.74; Zr 0.76 -2.15 -1.56; Zr 0.52 1.29 2.41; Ni 2.73 -0.60 -0.23; Ni 2.27 1.71 0.40; Zr -1.77 1.23 -1.99; Zr 1.71 1.12 -2.14; Zr -1.68 -2.25 1.01; Zr 1.68 -2.06 1.89; Zr 0.16 3.27 -0.19"}, "moving_most_across_the_top": "Ni, 2.6 Å from the guest", "at_the_end": {"neighbours": {"Ni": {"count": 2, "shortest_Å": 2.56, "mean_Å": 2.56}, "Zr": {"count": 9, "shortest_Å": 2.85, "mean_Å": 3.13}}, "charge_e": -1.25, "volume_Å³": 27.0, "moment_μB": 0.0}, "jump_Å": 2.37, "neighbours_left_behind": 4, "other_atoms_that_moved_over_1_Å": ["Ni 2.7", "Zr 2.2", "Zr 1.2"], "band": [[0.0, 0.0], [0.2, 0.25], [0.6, 0.78], [1.1, 1.38], [1.7, 1.66], [1.9, 1.64], [2.0, 1.45], [2.0, 1.4], [2.1, 1.17], [2.3, 0.91], [2.4, 0.81]], "other_bands'_tops_eV": ["1.67", "1.68", "2.04 (unfinished)", "2.34 (unfinished)"], "moved_with_spin": false, "rise_in_the_cell's_pressure_from_start_to_top_GPa": -0.05}}, {"cell": 1, "took_the_site_of_a_host_atom": "Ni", "solution_energy_eV": {"r²SCAN": -0.76, "PBEsol": -0.72, "RPBE": -0.47}, "barrier_eV": {"r²SCAN": 1.76, "PBEsol": 1.59, "RPBE": 1.48}, "top_over_the_element_eV": {"r²SCAN": 1.0, "PBEsol": 0.86, "RPBE": 1.02}, "end_over_start_eV": {"r²SCAN": 1.13, "PBEsol": 0.91, "RPBE": 0.82}, "log10_of_the_hop's_rate_per_s": {"100 °C": {"r²SCAN": -10.9, "PBEsol": -8.5, "RPBE": -7.2, "spread": 3.7}, "400 °C": {"r²SCAN": -0.1, "PBEsol": 1.3, "RPBE": 2.0, "spread": 2.1}}, "in_r²SCAN": {"start's_distance_from_the_void_Å": 2.6, "at_the_start": {"neighbours": {"Zr": {"count": 9, "shortest_Å": 2.78, "mean_Å": 2.98}}, "charge_e": -1.84, "volume_Å³": 30.4, "moment_μB": 0.0, "atoms_near": "Zr 0.49 0.90 2.59; Zr 1.04 0.27 -2.64; Zr -2.25 -0.46 -1.78; Zr -1.36 -1.76 1.92; Zr -0.49 2.89 -0.52; Zr 0.09 -2.84 -0.93; Zr 2.65 -1.41 0.38; Zr -2.66 1.21 1.24; Zr 2.59 1.87 -0.16"}, "host_atoms_displaced_over_1_Å_at_the_start": {"Ni": 2, "Zr": 1}, "rise_in_the_cell's_pressure_on_insertion_GPa": 1.44, "estimated_change_at_a_relaxed_volume_eV": {"solution_energy": -0.09, "barrier": 0.0}, "at_the_top": {"neighbours": {"Ni": {"count": 2, "shortest_Å": 2.5, "mean_Å": 2.55}, "Zr": {"count": 7, "shortest_Å": 2.71, "mean_Å": 3.02}}, "charge_e": -1.15, "volume_Å³": 26.3, "moment_μB": 0.0, "atoms_near": "Ni -1.80 0.94 -1.46; Ni 1.59 1.61 1.27; Zr 1.88 -1.39 -1.38; Zr -1.18 2.25 1.09; Zr 0.13 -2.16 1.96; Zr -2.73 -1.05 0.50; Zr 1.37 2.30 -1.48; Zr -1.04 -2.17 -2.14; Zr 3.06 -0.64 1.48; Ni -1.55 -0.40 3.17"}, "moving_most_across_the_top": "the guest", "at_the_end": {"neighbours": {"Ni": {"count": 3, "shortest_Å": 2.61, "mean_Å": 2.77}, "Zr": {"count": 7, "shortest_Å": 2.82, "mean_Å": 2.94}}, "charge_e": null, "moment_μB": 0.0}, "jump_Å": 3.25, "neighbours_left_behind": 6, "other_atoms_that_moved_over_1_Å": ["Ni 4.2", "Zr 1.9", "Zr 1.8", "Ni 1.8", "Zr 1.4", "Ni 1.2"], "band": [[0.0, 0.0], [0.2, 0.31], [0.2, 0.88], [1.0, 1.34], [1.8, 1.85], [2.5], [2.6, 1.0], [2.7, 1.22], [3.0, 0.8], [3.1, 1.09], [3.2, 1.01]], "band's_warnings": ["neb_end_point"], "other_bands'_tops_eV": ["2.95 (unfinished)", "3.07 (unfinished)", "3.08 (unfinished)", "3.12 (unfinished)", "3.31 (unfinished)"], "proposed_paths_that_gave_no_band": 2, "moved_with_spin": false, "rise_in_the_cell's_pressure_from_start_to_top_GPa": -0.02}}, {"cell": 2, "solution_energy_eV": {"r²SCAN": -1.43, "PBEsol": -1.54, "RPBE": -1.37}, "barrier_eV": {"r²SCAN": 1.12, "PBEsol": 1.33, "RPBE": 1.21}, "top_over_the_element_eV": {"r²SCAN": -0.31, "PBEsol": -0.21, "RPBE": -0.16}, "end_over_start_eV": {"r²SCAN": -0.24, "PBEsol": -0.12, "RPBE": -0.04}, "log10_of_the_hop's_rate_per_s": {"100 °C": {"r²SCAN": -2.2, "PBEsol": -5.0, "RPBE": -3.4, "spread": 2.8}, "400 °C": {"r²SCAN": 4.8, "PBEsol": 3.2, "RPBE": 4.1, "spread": 1.6}}, "in_r²SCAN": {"start's_distance_from_the_void_Å": 0.6, "at_the_start": {"neighbours": {"Ni": {"count": 2, "shortest_Å": 2.72, "mean_Å": 2.73}, "Zr": {"count": 8, "shortest_Å": 2.77, "mean_Å": 3.0}}, "charge_e": -1.34, "volume_Å³": 27.0, "moment_μB": 0.0, "atoms_near": "Ni -1.46 1.18 1.97; Ni -1.48 -2.23 0.54; Zr -1.16 -1.10 -2.26; Zr -0.02 -1.20 2.56; Zr -1.51 1.98 -1.51; Zr 0.65 2.57 1.22; Zr 2.91 -0.12 0.45; Zr 1.75 -0.40 -2.55; Zr 1.42 -2.85 -0.02; Zr -3.32 -0.18 0.21"}, "host_atoms_displaced_over_1_Å_at_the_start": {"Ni": 2, "Zr": 1}, "rise_in_the_cell's_pressure_on_insertion_GPa": 1.48, "estimated_change_at_a_relaxed_volume_eV": {"solution_energy": -0.11, "barrier": -0.06}, "at_the_top": {"neighbours": {"Ni": {"count": 1, "shortest_Å": 2.5, "mean_Å": 2.5}, "Zr": {"count": 7, "shortest_Å": 2.77, "mean_Å": 2.9}}, "charge_e": null, "moment_μB": 0.0, "atoms_near": "Ni 0.14 2.12 -1.31; Zr 1.18 -1.57 -1.96; Zr -0.02 1.94 2.00; Zr -1.88 -1.97 -0.75; Zr 2.27 -1.05 1.35; Zr -2.55 1.20 -0.40; Zr 2.62 1.54 -0.41; Zr -0.72 -1.57 2.62"}, "moving_most_across_the_top": "the guest", "at_the_end": {"neighbours": {"Ni": {"count": 1, "shortest_Å": 2.78, "mean_Å": 2.78}, "Zr": {"count": 9, "shortest_Å": 2.9, "mean_Å": 3.03}}, "charge_e": null, "moment_μB": 0.0}, "jump_Å": 2.72, "neighbours_left_behind": 6, "other_atoms_that_moved_over_1_Å": ["Ni 3.3", "Ni 1.3", "Zr 1.2", "Zr 1.1"], "band": [[0.0, 0.0], [0.0, 0.08], [0.0, 0.26], [0.0, 0.38], [0.3, 0.61], [0.8, 0.89], [1.4], [1.8, 0.91], [2.4, 0.35], [2.6, -0.19], [2.7, -0.42]], "other_bands'_tops_eV": ["1.00", "1.07", "1.65 (unfinished)", "1.70 (unfinished)", "1.71 (unfinished)"], "moved_with_spin": false, "rise_in_the_cell's_pressure_from_start_to_top_GPa": 0.37}}, {"cell": 2, "solution_energy_eV": {"r²SCAN": -1.11, "PBEsol": -1.2, "RPBE": -0.96}, "end_over_start_eV": {"r²SCAN": 0.68, "PBEsol": 0.83, "RPBE": 0.72}, "log10_of_the_hop's_rate_per_s": {"100 °C": {"r²SCAN": 1.1, "PBEsol": 0.6, "RPBE": 1.8, "spread": 1.2}, "400 °C": {"r²SCAN": 6.6, "PBEsol": 6.3, "RPBE": 7.0, "spread": 0.7}}, "in_r²SCAN": {"start's_distance_from_the_void_Å": 1.1, "at_the_start": {"neighbours": {"Ni": {"count": 2, "shortest_Å": 2.96, "mean_Å": 3.01}, "Zr": {"count": 9, "shortest_Å": 2.77, "mean_Å": 3.03}}, "charge_e": null, "moment_μB": 0.0, "atoms_near": "Zr -0.24 2.10 -1.79; Zr 1.72 -2.04 0.80; Zr -2.44 1.33 0.89; Ni -0.43 -2.85 -0.66; Zr 0.65 0.25 2.91; Zr -1.59 -2.08 1.53; Ni -0.25 2.65 1.49; Zr -2.14 -1.23 -1.81; Zr 0.87 -1.39 -2.69; Zr 2.76 0.66 -1.48; Zr 2.22 2.39 0.84"}, "host_atoms_displaced_over_1_Å_at_the_start": {"Ni": 2, "Zr": 2}, "rise_in_the_cell's_pressure_on_insertion_GPa": 1.32, "estimated_change_at_a_relaxed_volume_eV": {"solution_energy": -0.09, "barrier": -0.04}, "at_the_top": {"neighbours": {"Ni": {"count": 1, "shortest_Å": 2.59, "mean_Å": 2.59}, "Zr": {"count": 8, "shortest_Å": 2.8, "mean_Å": 3.06}}, "charge_e": -1.41, "volume_Å³": 30.0, "moment_μB": 0.0, "atoms_near": "Ni 0.85 1.95 1.47; Zr -2.69 0.79 0.08; Zr 0.24 1.22 -2.53; Zr 1.27 -0.60 2.47; Zr 1.79 -2.22 -0.41; Zr -1.20 -2.65 0.83; Zr 2.78 1.73 -0.06; Zr -1.72 -1.73 -2.35; Zr -1.47 1.34 2.85"}, "moving_most_across_the_top": "the guest", "at_the_end": {"neighbours": {"Ni": {"count": 1, "shortest_Å": 2.5, "mean_Å": 2.5}, "Zr": {"count": 8, "shortest_Å": 2.79, "mean_Å": 2.96}}, "charge_e": null, "moment_μB": 0.0}, "jump_Å": 2.78, "neighbours_left_behind": 6, "other_atoms_that_moved_over_1_Å": ["Ni 2.2", "Ni 1.4", "Zr 1.2"], "band": [[0.0, 0.0], [0.3, 0.32], [0.6, 0.77], [1.1, 1.0], [1.4, 0.81], [1.6, 0.43], [1.7, 0.43], [2.0, 0.6], [2.4, 0.72], [2.6, 0.88], [2.8, 0.83]], "band's_warnings": ["neb_end_point"], "other_bands'_tops_eV": ["1.05", "1.17", "0.87 (to no well)", "1.21 (unfinished)", "1.99 (unfinished)"], "moved_with_spin": false, "rise_in_the_cell's_pressure_from_start_to_top_GPa": 0.3}}, {"cell": 3, "solution_energy_eV": {"r²SCAN": -1.8, "PBEsol": -1.5, "RPBE": -1.46}, "barrier_eV": {"r²SCAN": 1.65, "PBEsol": 1.53, "RPBE": 1.47}, "top_over_the_element_eV": {"r²SCAN": -0.16, "PBEsol": 0.02, "RPBE": 0.01}, "end_over_start_eV": {"r²SCAN": 1.23, "PBEsol": 1.19, "RPBE": 1.16}, "log10_of_the_hop's_rate_per_s": {"100 °C": {"r²SCAN": -9.4, "PBEsol": -7.7, "RPBE": -6.9, "spread": 2.5}, "400 °C": {"r²SCAN": 0.8, "PBEsol": 1.7, "RPBE": 2.2, "spread": 1.4}}, "in_r²SCAN": {"start's_distance_from_the_void_Å": 1.0, "at_the_start": {"neighbours": {"Ni": {"count": 3, "shortest_Å": 2.61, "mean_Å": 2.69}, "Zr": {"count": 9, "shortest_Å": 2.89, "mean_Å": 3.12}}, "charge_e": null, "moment_μB": 0.0, "atoms_near": "Ni -0.74 2.22 1.15; Ni 1.47 -1.98 1.05; Ni -2.58 -0.20 -1.01; Zr -1.43 -2.50 0.20; Zr 2.83 -0.02 -0.87; Zr -2.24 0.25 1.98; Zr 0.98 2.56 -1.23; Zr 1.89 1.66 1.68; Zr -0.88 0.03 -2.99; Zr 1.18 -2.32 -1.85; Zr -2.28 2.36 -0.95; Zr 0.43 -1.11 3.29"}, "host_atoms_displaced_over_1_Å_at_the_start": {"Ni": 2, "Zr": 1}, "rise_in_the_cell's_pressure_on_insertion_GPa": 1.85, "estimated_change_at_a_relaxed_volume_eV": {"solution_energy": -0.13, "barrier": -0.06}, "at_the_top": {"neighbours": {"Zr": {"count": 8, "shortest_Å": 2.76, "mean_Å": 2.97}}, "charge_e": null, "moment_μB": 0.0, "atoms_near": "Zr -0.03 2.75 -0.21; Zr 0.47 -2.62 -0.90; Zr 0.98 -1.78 1.95; Zr -1.99 -0.02 -2.18; Zr -2.12 0.04 2.24; Zr 2.91 -0.91 -0.66; Zr 0.90 1.42 2.63; Zr 0.84 1.17 -2.79; Ni -1.85 2.46 1.82"}, "moving_most_across_the_top": "the guest", "at_the_end": {"neighbours": {"Ni": {"count": 1, "shortest_Å": 2.7, "mean_Å": 2.7}, "Zr": {"count": 8, "shortest_Å": 2.77, "mean_Å": 2.92}}, "charge_e": -1.62, "volume_Å³": 29.1, "moment_μB": 0.0}, "jump_Å": 3.09, "neighbours_left_behind": 8, "other_atoms_that_moved_over_1_Å": ["Zr 1.8", "Ni 1.3", "Zr 1.1"], "band": [[0.0, 0.0], [0.2, 0.55], [0.2, 0.87], [0.5, 1.11], [0.6, 1.44], [0.7, 1.28], [0.8, 1.31], [1.3, 1.56], [2.1, 1.16], [2.9, 1.31], [3.1, 1.11]], "other_bands'_tops_eV": ["1.97 (unfinished)", "2.00 (unfinished)", "2.02 (unfinished)", "2.05 (unfinished)", "2.08 (unfinished)"], "moved_with_spin": false, "rise_in_the_cell's_pressure_from_start_to_top_GPa": 0.32}}, {"cell": 3, "solution_energy_eV": {"r²SCAN": -0.98, "PBEsol": -0.97, "RPBE": -0.74}, "barrier_eV": {"r²SCAN": 0.41, "PBEsol": 0.6, "RPBE": 0.35}, "top_over_the_element_eV": {"r²SCAN": -0.57, "PBEsol": -0.37, "RPBE": -0.4}, "end_over_start_eV": {"r²SCAN": -0.06, "PBEsol": 0.15, "RPBE": -0.05}, "log10_of_the_hop's_rate_per_s": {"100 °C": {"r²SCAN": 7.4, "PBEsol": 4.8, "RPBE": 8.2, "spread": 3.4}, "400 °C": {"r²SCAN": 10.1, "PBEsol": 8.6, "RPBE": 10.6, "spread": 2.0}}, "in_r²SCAN": {"start's_distance_from_the_void_Å": 0.9, "at_the_start": {"neighbours": {"Ni": {"count": 3, "shortest_Å": 2.74, "mean_Å": 2.82}, "Zr": {"count": 9, "shortest_Å": 2.89, "mean_Å": 3.08}}, "charge_e": -1.23, "volume_Å³": 26.5, "moment_μB": 0.0, "atoms_near": "Ni 1.18 -2.27 -0.99; Ni -1.34 2.42 -0.10; Zr -1.44 -2.11 -1.34; Zr 2.61 -0.19 1.35; Ni 0.29 -0.96 2.77; Zr -0.30 1.66 2.44; Zr 1.38 2.62 -0.33; Zr -0.52 1.16 -2.71; Zr -2.39 -1.41 1.17; Zr 2.53 -0.26 -1.84; Zr 0.41 -3.08 1.30; Zr -3.28 0.68 -0.88; Ni -2.82 1.38 1.73"}, "host_atoms_displaced_over_1_Å_at_the_start": {"Ni": 1, "Zr": 2}, "rise_in_the_cell's_pressure_on_insertion_GPa": 1.63, "estimated_change_at_a_relaxed_volume_eV": {"solution_energy": -0.1, "barrier": -0.08}, "at_the_top": {"neighbours": {"Ni": {"count": 1, "shortest_Å": 2.57, "mean_Å": 2.57}, "Zr": {"count": 8, "shortest_Å": 2.83, "mean_Å": 2.98}}, "charge_e": -1.41, "volume_Å³": 27.4, "moment_μB": 0.0, "atoms_near": "Ni -1.33 2.15 0.43; Zr 1.94 2.06 0.15; Zr -0.53 -0.02 -2.82; Zr -1.29 -1.43 2.15; Zr -0.84 -2.72 -0.61; Zr -0.09 1.47 2.66; Zr 2.29 -0.86 1.81; Zr 2.64 -1.04 -1.28; Zr -3.14 -0.14 0.03; Ni -2.41 1.56 -1.88"}, "moving_most_across_the_top": "Zr, 2.9 Å from the guest", "at_the_end": {"neighbours": {"Ni": {"count": 3, "shortest_Å": 2.53, "mean_Å": 2.62}, "Zr": {"count": 7, "shortest_Å": 2.88, "mean_Å": 2.97}}, "charge_e": -1.18, "volume_Å³": 25.4, "moment_μB": 0.0}, "jump_Å": 1.99, "neighbours_left_behind": 5, "other_atoms_that_moved_over_1_Å": ["Ni 2.2", "Zr 2.0", "Zr 1.7", "Ni 1.7", "Ni 1.6", "Zr 1.6", "Zr 1.5", "Ni 1.4", "Ni 1.1", "Ni 1.1", "Zr 1.0", "Ni 1.0"], "band": [[0.0, 0.0], [0.0, -0.05], [0.1, 0.04], [0.4, 0.2], [0.5, 0.27], [0.8, 0.41], [1.0, 0.44], [1.3, 0.39], [1.6, 0.33], [1.9, 0.25], [2.0, 0.05]], "band's_warnings": ["neb_end_point"], "other_bands'_tops_eV": ["1.25", "0.68 (unfinished)", "1.10 (unfinished)", "1.11 (unfinished)", "1.13 (unfinished)"], "moved_with_spin": false, "rise_in_the_cell's_pressure_from_start_to_top_GPa": 0.47}}], "run_times": ["a search for paths on the learned potential PET-MAD-S 1.6 (101 atoms): 3,024 s on 16 vCPUs (AMD EPYC).", "r²SCAN relaxations and elastic bands in our DFT code, for a guest in a void, 16 runs (101 atoms): 31 to 148 s each on one H200.", "searches for saddles and their ends with the learned potential PET-MAD, and not DFT, 7 runs (101 atoms): 613 to 3,261 s each on 16 vCPUs (AMD EPYC, Intel Xeon).", "searches for lower electronic states, and single points in r²SCAN, PBEsol and RPBE, in our DFT code, 7 runs (100 to 101 atoms): 46 to 161 s each on one H200.", "a search for paths on the learned potential PET-MAD-S 1.6, 3 runs (101 atoms): 1,563 to 2,130 s each on 4 vCPUs (AMD EPYC).", "r²SCAN relaxation of an element's crystal in our DFT code (2 atoms): 18 s on 8 vCPUs (AMD EPYC).", "PBEsol relaxation of an element's crystal in our DFT code (2 atoms): 12 s on 8 vCPUs (AMD EPYC).", "RPBE relaxation of an element's crystal in our DFT code (2 atoms): 16 s on 8 vCPUs (AMD EPYC).", "searches for lower electronic states, and single points in r²SCAN, PBEsol and RPBE, in our DFT code, 2 runs (100 atoms): 48 to 51 s each on one H100."]}